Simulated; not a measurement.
{"property": "core-level binding energies and their shifts (XPS)", "surface": "bare anatase TiO₂(101)", "species": "pyridine (pyridine), adsorbed whole. Its N is bonded to 1 Ti of the surface.", "structure_from": "r²SCAN+rVV10 in our DFT code relaxed it, after a search with a learned potential. It's the lowest structure found in which the adsorbate stays whole, and its reactions, which may lead lower, weren't searched for. In that functional it lies at -1.35 eV from the clean slab and the free adsorbate.", "series": ["Core levels after adsorption of aromatic rings on bare anatase TiO₂(101), changing the ring", "Core levels after adsorption of pyridine on bare oxides, changing the oxide", "Core levels after adsorption of pyridine on bare TiO₂ and SrTiO₃, changing the form and face"], "slab": "The slab was cut from the bulk crystal, with 4 corrugated layers, of which the lowest is held. Its back is bare and relaxed. Here its cell has 96 O, 48 Ti, 5 C, N and 5 H in all, on 1.16 nm², which makes 0.86 of the added species per nm².", "definition": "A binding energy is the energy that takes one electron out of that atom's core shell, with the other electrons relaxed and the nuclei held, as in the main line of an X-ray photoelectron spectrum (XPS). It counts from the clean face's vacuum level, with the substrate's own lines held where they are on the clean face, as spectra are aligned in practice. A measured spectrum counts from the sample's Fermi level, and so lies several eV lower, so it's the distances between the lines here, the substrate's included, that compare with one. A shift is this line less the other, so that a positive one is a higher binding energy. Its initial-state part is the change in the depth of the shell's Kohn–Sham level without a hole, and its final-state part is the rest, which is negative where the hole is better screened. Satellites, multiplets and vibrations are left out.", "method": "Plane-wave PAW DFT in VASP 6.6.1, in r²SCAN, HSE06 and PBEsol, all on that one structure, with a cutoff of 450 eV, real-space projectors, Gaussian smearing of 0.05 eV, the Γ point, and the Coulomb kernel cut off across the vacuum. The PAW files are O, Ti_sv, C, N_GW and H. Each energy is the difference of two self-consistent total energies, with and without the hole (ΔSCF). The hole is spherical and has no spin, and the rest of the core is frozen. The runs have no spin. The electron leaves the slab. Our own classical correction turns the thin slab, with a hole in every cell, into a thick solid with one hole. It treats the hole as a charge in a layered dielectric (after Komsa and Pasquarello, Phys. Rev. Lett. 110, 095505, 2013), whose permittivity is the slab's own answer to a field in r²SCAN. With a hole the bands' fillings are held, with few or no empty bands, so VASP's warnings of too few bands and of their order are expected. The energy is minimised until a step gains under 3 meV, or for at most 16 steps (twice, if those still gain over 30), in PBEsol from the ground state's orbitals, and then in each other functional from the last one's. That aims at the state which grows out of the ground state, though where the hole pulls an empty level down, electrons can drift into it. Charges are Bader's, from critic2, and count the hole's own. They're only a rough guide to a shift, since a hole makes its atom's basin swell, and the border between two atoms of one element moves easily. So a species' gain of Bader electrons overstates what the hole draws from the slab, most of all where its atom is bonded to the surface. A bond here is a distance within about 0.4 Å of the sum of two covalent radii.", "scale": "The calculation gives only differences, so each functional is made to match one measured line of each element, which no shift depends on: N 1s at 405.52 eV in NH3 gas (as given by Jana and Herbert, 2023); C 1s at 290.84 eV in CH4 gas (as given by Wang and Chong, 2025); Ti 2p3/2 at 453.8 eV from the Fermi level in titanium (as given by the X-Ray Data Booklet), with HSE06 made to match r²SCAN on TiCl4 gas instead; O 1s at 539.9 eV in H2O gas (as given by Ozaki et al., 2016). ", "known_errors": "Our lab check was on OH, water and small molecules on oxides, half of them on TiO₂. r²SCAN missed 14 measured shifts between two lines of one element in one sample by 0.30 eV on average, or 11% of their mean size (HSE06 by 0.31 eV and PBEsol by 0.29 eV), and by 1.1 at most, and had the right sign in 14 of the 14 of 0.2 eV or more. It missed 4 distances between lines of unlike elements by 0.34 eV on average, or 0.16% (HSE06 by 0.26 eV and PBEsol by 0.53 eV), and by 0.5 at most. That met our own marks. A transition metal's own line in a compound is less sure: r²SCAN missed 6 measured shifts of Ti, Cr, Fe and Co between gases by 0.45 eV on average, or 18% (HSE06 by 0.30 eV). The scale of Ti is set in a metallic crystal, and carries over to other materials less well. On such scales r²SCAN's binding energies of gases were off from measurements by -0.1 to +0.1 eV for Sn, -1.2 to -0.3 eV for Ti, -1.1 to -0.3 eV for Cr, +0.3 to +0.4 eV for Fe and +0.2 to +0.9 eV for Co (at most 0.3%), and no other element was tested. A distance between such a line and another element's has that error too, and shifts between like compounds should be surer. On the molecules by which we chose the PAW files, r²SCAN's shifts differed on average from those of all-electron PySCF, whose whole core relaxes, by 0.04 eV for N (1%; 8 molecules; 0.02 eV in the final-state part alone), 0.05 eV for C (1%; 10 molecules; 0.03 eV in the final-state part alone), 0.09 eV for Ti (3%; 3 molecules; 0.10 eV in the final-state part alone) and 0.03 eV for O (2%; 8 molecules; 0.05 eV in the final-state part alone). In tests on a few insulators and semiconductors, a line moved by 0.03 eV on average and 0.16 at most with the holes twice as far apart, at the same coverage (21 holes, in PBEsol); by 0.03 eV on average and 0.10 at most with a thicker slab (9 holes, in PBEsol); by 0.01 eV on average and 0.08 at most with a finer k-mesh (15 holes, in PBEsol); by 0.03 eV on average and 0.13 at most with a cutoff of 600 eV and exact projectors (9 holes, in r²SCAN). Between our thin slabs of one compound, the distance of the substrate's own lines from each other varies by up to about 0.4 eV (0.7 in SrTiO₃). No shift of a surface species from a free molecule was checked against measurements, and such a one also has the error of the face's vacuum level. The lines are for this coverage, and include the field of the species in the other cells. In three PBEsol tests outside metals, a quarter of the coverage moved a line by 0.14 to 0.37 eV, or 14 to 27% of the species' change to the vacuum level. A line also depends on its structure: bonds 0.02 Å shorter moved one molecule's Hf 4f by 0.22 eV.", "substrate": {"about": "Its own lines are of a hole on one atom near the clean slab's middle, which is only 6 Å under its outermost atoms, moved by their initial-state shifts to the mean of that element's atoms there.", "binding_energy_eV": {"Ti 2p3/2": {"r²SCAN": 463.4, "HSE06": 463.7, "PBEsol": 462.98}, "O 1s": {"r²SCAN": 535.58, "HSE06": 535.64, "PBEsol": 535.67}}, "electronic_permittivity_in_the_slab's_middle_in_r²SCAN": 5.3, "change_of_the_vacuum_level_from_the_clean_face's_in_r²SCAN_eV": -1.2}, "lines": [{"line": "N 1s", "atom": "N1", "which_is": "N in pyridine, bonded to 2 C, and to Ti of the surface", "atoms_like_it_with_itself": 1, "bond_lengths_ang": {"C": [1.34, 1.34], "surface Ti": [2.27]}, "height_over_the_clean_face's_outermost_heavy_atom_ang": 1.5, "binding_energy_eV": {"r²SCAN": 405.13, "HSE06": 405.25, "PBEsol": 405.18}, "shifts": [{"from": "free pyridine's N bonded to 2 C", "eV": {"r²SCAN": 0.55, "HSE06": 0.63, "PBEsol": 0.5}, "initial-state_part_in_r²SCAN_eV": 2.06, "final-state_part_in_r²SCAN_eV": -1.51}], "in_r²SCAN": {"bader_charge_without_and_with_the_hole_e": [-1.35, -1.21], "species'_gain_of_bader_electrons_with_the_hole": 0.15, "correction_for_the_hole's_images_already_included_eV": 3.7}}, {"line": "C 1s", "atom": "C2", "which_is": "C in pyridine, bonded to H, N and C", "atoms_like_it_with_itself": 2, "bond_lengths_ang": {"H": [1.08], "N": [1.34], "C": [1.39]}, "height_over_the_clean_face's_outermost_heavy_atom_ang": 2.0, "binding_energy_eV": {"r²SCAN": 291.35, "HSE06": 291.48, "PBEsol": 291.33}, "shifts": [{"from": "free pyridine's C bonded to H, N and C", "eV": {"r²SCAN": 0.02, "HSE06": 0.08, "PBEsol": -0.07}, "initial-state_part_in_r²SCAN_eV": 1.32, "final-state_part_in_r²SCAN_eV": -1.3}], "in_r²SCAN": {"bader_charge_without_and_with_the_hole_e": [0.5, -0.7], "species'_gain_of_bader_electrons_with_the_hole": 0.13, "range_of_the_like_atoms'_initial-state_shifts_from_this_one_eV": [0.0, 0.07], "correction_for_the_hole's_images_already_included_eV": 3.74}}, {"line": "C 1s", "atom": "C3", "which_is": "C in pyridine, bonded to H and 2 C", "atoms_like_it_with_itself": 3, "bond_lengths_ang": {"H": [1.08], "C": [1.38, 1.39]}, "height_over_the_clean_face's_outermost_heavy_atom_ang": 3.5, "binding_energy_eV": {"r²SCAN": 290.88, "HSE06": 290.97, "PBEsol": 290.91}, "shifts": [{"from": "free pyridine's C bonded to H and 2 C (the one at 290.70 eV in r²SCAN, 1.39 and 1.39 Å from its heavy neighbours)", "eV": {"r²SCAN": 0.18, "HSE06": 0.23, "PBEsol": 0.1}, "initial-state_part_in_r²SCAN_eV": 1.29, "final-state_part_in_r²SCAN_eV": -1.11}], "in_r²SCAN": {"bader_charge_without_and_with_the_hole_e": [0.08, -1.23], "species'_gain_of_bader_electrons_with_the_hole": 0.11, "range_of_the_like_atoms'_initial-state_shifts_from_this_one_eV": [-0.04, 0.31], "correction_for_the_hole's_images_already_included_eV": 3.83}}, {"line": "Ti 2p3/2", "atom": "Ti4", "which_is": "surface Ti bonded to 5 O, and to N of the species", "atoms_like_it_with_itself": 1, "bond_lengths_ang": {"O": [1.84, 1.87, 1.96, 1.99, 2.04], "species N": [2.27]}, "height_over_the_clean_face's_outermost_heavy_atom_ang": -0.7, "binding_energy_eV": {"r²SCAN": 463.39, "HSE06": 463.66, "PBEsol": 462.97}, "shifts": [{"from": "the substrate's own line", "eV": {"r²SCAN": -0.01, "HSE06": -0.04, "PBEsol": -0.01}, "initial-state_part_in_r²SCAN_eV": -0.13, "final-state_part_in_r²SCAN_eV": 0.12}], "in_r²SCAN": {"bader_charge_without_and_with_the_hole_e": [2.3, 2.09], "correction_for_the_hole's_images_already_included_eV": 3.2}}], "agreement_of_the_functionals": {"shifts_whose_sign_they_agree_on": 2, "shifts_whose_sign_they_disagree_on": 0, "other_shifts_within_0.1_eV_of_zero_in_one_or_more": 2, "their_mean_span": "0.11 eV, or 57% of the shifts' mean size"}, "clean_face's_top_atoms'_binding_energies_in_r²SCAN_eV": ["Ti bonded to 5 O, 0.9 Å deep: 463.26", "Ti bonded to 6 O, 1.4 Å deep: 463.46"], "structure": {"about": "In Å, with z along the outward normal. The atoms with lines are numbered, and the rest of the species and the slab's nearest atoms follow.", "cell_ang": [[11.325, 0.0, 0.0], [0.0, 10.247, 0.0], [0.0, 0.0, 28.0]], "atoms": ["N1 0.00 0.00 0.00", "C2 -0.48 -1.13 0.53", "C3 1.24 0.38 2.00", "Ti4 -0.31 0.66 -2.15", "C 0.74 -0.79 2.55", "C -0.14 -1.56 1.80", "C 0.85 0.74 0.73", "H 1.04 -1.11 3.55", "H -0.55 -2.48 2.18", "H -1.15 -1.71 -0.09", "H 1.21 1.64 0.26", "H 1.94 1.01 2.55", "O -0.30 2.34 -1.40", "O -0.32 1.63 -3.75", "O -2.21 0.16 -2.07", "O 1.62 0.20 -2.19", "O -0.31 -1.26 -2.84", "O -2.21 -2.84 -1.47", "Ti -0.30 3.44 -2.86", "O 3.45 2.27 -1.45", "Ti -2.19 -1.66 -2.90", "Ti 1.59 -1.65 -2.89", "O 1.58 -2.82 -1.46", "Ti 3.49 0.68 -2.34"]}, "run_times": ["the ground state of a slab in VASP, in PBEsol and then r²SCAN and then HSE06, with its answer to a field (155 atoms): 4,375 s on 16 vCPUs (AMD EPYC).", "a core hole of a slab in VASP, in PBEsol and then r²SCAN and then HSE06, 4 runs (155 atoms): 2,769 to 16,492 s each on 16 vCPUs (AMD EPYC, Intel Xeon)."]}